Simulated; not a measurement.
{"series": "XPS lines: The electrode's outermost W site at interface 1, in a stack of orthorhombic Hf₀.₅Zr₀.₅O₂ between W(001) electrodes with 6.0 more O per nm², by what takes it", "what_changes": "what takes it. The atom with the hole differs too, as each member says", "about": "These values are gathered from the members' own records, and the series may have further members that aren't given here. A pair of members is compared in the methods that have both. The methods disagree on it if two put it in opposite orders, each by more than any stated margin, and it's otherwise too close to tell if one is within that margin. Signs are counted likewise. A percentage is null where the mean size is within the margin. Agreement between methods doesn't show that they're right.", "quantities": [{"quantity": "the change that the defect makes in an atom's O 1s binding energy, in eV", "methods_and_checks": ["XPS binding energies by ΔSCF in VASP 6.6.1, with plane waves to 420 eV and PAW potentials, in the meta-GGA r²SCAN, the meta-GGA LAK and the GGA PBEsol, each self-consistent. A binding energy is the total energy with one core electron taken from one atom, less the ground state's, with the atoms held. The valence electrons relax about the hole. The hole is spherical and has no spin, and the other core electrons are frozen, so there are no multiplets, spin–orbit splittings, satellites or widths. The structures were relaxed beforehand in our DFT code's r²SCAN. The runs have the one k-point (¼, ¼, 0), 0.2 eV of Gaussian smearing and no spin. The electron goes to the Fermi level, so the cell stays neutral. The hole's periodic images are removed by this study's own model of a Gaussian charge between grounded plates, with the oxide's calculated optical permittivity. The metal's electrons screen the hole, partly on its own atom, whose gain is counted in the bands within about 1 eV of the Fermi level. Holes are made only in the metal and within about 5.5 Å of it, since in so small a cell a further one and its images can pull the oxide's conduction band down to the Fermi level. The defect has the lowest form that a search found near its site, from starts that were built by rule or proposed by learned potentials. It's named as it was built, and its bonds show what it became. Only a few of the added and near atoms have a hole. Most near ones were picked for a bond to an added atom or for the largest change of their potential in our DFT code, so they aren't typical. The Fermi level sets its charge. Its own images are removed by that model too, with the static permittivity and a charge that is fitted to the far atoms' levels. Each binding energy is calculated as a difference from the same line in a gas, and put on an absolute scale by the measured O 1s at 539.9 eV in H₂O (as given in Huang, J. Chem. Theory Comput., 20, 7990, 2024). A shift uses no measured value. Against measurements, this study's HSE06 values (r²SCAN's at metals) were off on average by 0.32 eV (28.4%) in 55 shifts of atoms at interfaces or defects (with the right sign in 50 of the 51 of 0.3 eV or more), 0.33 eV (12.1%) in 16 shifts between layers (with the right sign in 16 of the 16 of 0.3 eV or more) and 0.42 eV (42% of a typical shift of 1 eV) in 38 lines counted from another element's or from a metal's Fermi level. Our marks are 25% with nine right signs in ten for each of the first two groups, and 0.5 eV for the third. By those, the first misses. Without GeO₂'s values, whose miss led us to change Ge's PAW file, the first group was 0.29 eV (26.6%) off, and the first misses. 49 more measured values have no calculated one. A measured peak's assignment to a bonding is itself often inferred, and some were measured on another shell, as Ga's and Ge's 3d. Of the shifts in the first two groups, O's 12 were 0.50 eV (32.1%) off. As a test of the frozen core, HSE06's shifts between gas molecules were set against all-electron ΔSCF in PySCF: O 1s was, on average over 15 shifts, 0.02 eV (1%) off. Each value is one atom's, in one small model, and atoms of one bonding differ by a few tenths of an eV in a glass. The core is frozen but for the hole."], "members": [{"member": "Al in place of W (built at W70), 0.6 Å outside the electrode's outer plane at interface 1: O88, bonded to the added Al, with bonds to two Zr, one Al and one W", "r²SCAN": -0.33, "LAK": -0.27, "PBEsol": -0.44}, {"member": "a vacancy of W (built at W70), in the electrode's outer plane at interface 1: O88, 1.4 Å from the defect's centre, with bonds to three W and one Zr", "note": "With the defect, O88 lies 2.0 Å from its own site in the clean stack; 14 bonds beyond the defect's own atoms have formed or broken, so the changes include a rearrangement of the stack.", "r²SCAN": -0.62, "LAK": -0.6, "PBEsol": -0.57}], "agreement": {"margin": 0.1, "all methods": {"on_each_member's_sign": {"agree": 2, "disagree": 0}, "on_each_pair's_order": {"agree": 1, "disagree": 0}}, "LAK against r²SCAN": {"on_each_member's_sign": {"agree": 2, "disagree": 0}, "on_each_pair's_order": {"agree": 1, "disagree": 0}, "mean_difference": 0.04, "mean_absolute_difference_as_percent_of_the_mean_size": 8.4, "mean_absolute_difference_in_changes_between_members_as_percent_of_their_mean_size": 13.8}, "PBEsol against r²SCAN": {"on_each_member's_sign": {"agree": 2, "disagree": 0}, "on_each_pair's_order": {"agree": 1, "disagree": 0}, "mean_difference": -0.03, "mean_absolute_difference_as_percent_of_the_mean_size": 16.8, "mean_absolute_difference_in_changes_between_members_as_percent_of_their_mean_size": 55.2}}}, {"quantity": "the change that the defect makes in an atom's W 4f binding energy, in eV", "methods_and_checks": ["XPS binding energies by ΔSCF in VASP 6.6.1, with plane waves to 420 eV and PAW potentials, in the meta-GGA r²SCAN, the meta-GGA LAK and the GGA PBEsol, each self-consistent. A binding energy is the total energy with one core electron taken from one atom, less the ground state's, with the atoms held. The valence electrons relax about the hole. The hole is spherical and has no spin, and the other core electrons are frozen, so there are no multiplets, spin–orbit splittings, satellites or widths. The structures were relaxed beforehand in our DFT code's r²SCAN. The runs have the one k-point (¼, ¼, 0), 0.2 eV of Gaussian smearing and no spin. The electron goes to the Fermi level, so the cell stays neutral. The hole's periodic images are removed by this study's own model of a Gaussian charge between grounded plates, with the oxide's calculated optical permittivity. The metal's electrons screen the hole, partly on its own atom, whose gain is counted in the bands within about 1 eV of the Fermi level. Holes are made only in the metal and within about 5.5 Å of it, since in so small a cell a further one and its images can pull the oxide's conduction band down to the Fermi level. The defect has the lowest form that a search found near its site, from starts that were built by rule or proposed by learned potentials. It's named as it was built, and its bonds show what it became. Only a few of the added and near atoms have a hole. Most near ones were picked for a bond to an added atom or for the largest change of their potential in our DFT code, so they aren't typical. The Fermi level sets its charge. Its own images are removed by that model too, with the static permittivity and a charge that is fitted to the far atoms' levels. Each binding energy is calculated as a difference from the same line in a gas, and put on an absolute scale by the measured W 4f₇/₂ at 37.92 eV in W(CO)₆ (as given in Chen, Lawrence Berkeley Laboratory preprint LBL-11443, 1980). A shift uses no measured value. Against measurements, this study's HSE06 values (r²SCAN's at metals) were off on average by 0.32 eV (28.4%) in 55 shifts of atoms at interfaces or defects (with the right sign in 50 of the 51 of 0.3 eV or more), 0.33 eV (12.1%) in 16 shifts between layers (with the right sign in 16 of the 16 of 0.3 eV or more) and 0.42 eV (42% of a typical shift of 1 eV) in 38 lines counted from another element's or from a metal's Fermi level. Our marks are 25% with nine right signs in ten for each of the first two groups, and 0.5 eV for the third. By those, the first misses. Without GeO₂'s values, whose miss led us to change Ge's PAW file, the first group was 0.29 eV (26.6%) off, and the first misses. 49 more measured values have no calculated one. A measured peak's assignment to a bonding is itself often inferred, and some were measured on another shell, as Ga's and Ge's 3d. Of the shifts in the first two groups, W's 3 were 0.08 eV (22%) off, too small. As a test of the frozen core, HSE06's shifts between gas molecules were set against all-electron ΔSCF in PySCF: W 4f was, in one shift, 0.20 eV (5%) too large. Each value is one atom's, in one small model, and atoms of one bonding differ by a few tenths of an eV in a glass. The core is frozen but for the hole."], "members": [{"member": "Al in place of W (built at W70), 0.6 Å outside the electrode's outer plane at interface 1: W59, 3.4 Å from the defect's centre, with bonds to twelve W", "r²SCAN": 0.08, "LAK": 0.09, "PBEsol": 0.08}, {"member": "a vacancy of W (built at W70), in the electrode's outer plane at interface 1: W65, 2.9 Å from the defect's centre, with bonds to eleven W and one O", "note": "With the defect, O88 lies 2.0 Å from its own site in the clean stack; 14 bonds beyond the defect's own atoms have formed or broken, so the changes include a rearrangement of the stack.", "r²SCAN": 0.37, "LAK": 0.37, "PBEsol": 0.35}], "agreement": {"margin": 0.1, "all methods": {"on_each_member's_sign": {"agree": 1, "disagree": 0, "too_close_to_tell": 1}, "on_each_pair's_order": {"agree": 1, "disagree": 0}}, "LAK against r²SCAN": {"on_each_member's_sign": {"agree": 1, "disagree": 0, "too_close_to_tell": 1}, "on_each_pair's_order": {"agree": 1, "disagree": 0}, "mean_difference": 0.005, "mean_absolute_difference_as_percent_of_the_mean_size": 2.2, "mean_absolute_difference_in_changes_between_members_as_percent_of_their_mean_size": 3.4}, "PBEsol against r²SCAN": {"on_each_member's_sign": {"agree": 1, "disagree": 0, "too_close_to_tell": 1}, "on_each_pair's_order": {"agree": 1, "disagree": 0}, "mean_difference": -0.01, "mean_absolute_difference_as_percent_of_the_mean_size": 4.4, "mean_absolute_difference_in_changes_between_members_as_percent_of_their_mean_size": 6.9}}}]}